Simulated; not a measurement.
{"formula": "Na2Mn2VSe6", "space_group": "C2/m", "property": "relaxed structure and formation energy", "method": {"name": "r²SCAN", "program": "our DFT code", "known_error": "On magnetic metals in our tests, it missed measured formation enthalpies by 0.08 eV per atom and volumes by 2% on average. Its competing phases and elements may have used any of our builds. Put on one zero, their energies agreed within 0.13 meV per atom in nine of ten, but about one magnetic run in fifty ended in another state."}, "notes": ["A learned potential took the relaxation's first steps, and DFT finished it. No distortion of lower symmetry was looked for, except any that an order of spins or orbitals brings, so the crystal may be unstable against one.", "The hull is built from a list of measured and predicted phases of these elements, in the same method. Most of those were relaxed by a learned potential and then loosely by DFT, which in a few left the potential's cell as it was.", "In our tests the cohesive energies of 22 transition metals missed by 0.4 eV per atom on average, and a compound carries its elements' errors in proportion.", "A label such as Se1 counts that element's sites, in the structure's order.", "Our list of phases has no other structure of this formula, so none was compared.", "r²SCAN can give a metal moments that are too large, or that the real one lacks, and can choose the wrong order."], "caution": "Some of these results are doubtful; see the notes after them.", "values": {"formation_energy_eV_per_atom": -0.976, "energy_above_hull_meV_per_atom": 0, "cohesive_energy_eV_per_atom": 3.56, "band_gap_eV": 0.0, "states_at_fermi_level_per_eV_per_atom": 0.16, "unenhanced_sommerfeld_coefficient_mJ_per_K2_per_mol_of_atoms": 0.38, "density_g_per_cm3": 4.57, "volume_Å3_per_atom": 22.47, "magnetic_order": "ferromagnetic", "kind_of_order_is_decided_in_this_method": false, "net_moment_μB_per_formula_unit": 9.0, "dimensions_of_bonding": 3, "is_polar": false, "nearest_neighbours_Å": {"Mn–Se": 2.53, "V–Se": 2.56, "Na–Se": 2.95}, "neighbours": {"Na": "6 Se (2 at 2.95, 2 at 2.98 and 2 at 3.00 Å) [NaSe₆ octahedron, angles 77 to 104°]", "Mn": "6 Se (2 at 2.53, 2 at 2.54 and 2 at 2.56 Å) [MnSe₆ octahedron, angles 86 to 93°]", "V": "6 Se (4 at 2.56 and 2 at 2.59 Å) [VSe₆ octahedron, angles 86 to 94°]", "Se1": "2 Mn at 2.54 Å, 1 V at 2.59 Å and 2 Na at 2.98 Å", "Se2": "2 Mn at 2.53 and 2.56 Å, 1 V at 2.56 Å and 2 Na at 2.95 and 3.00 Å"}, "shortest_distances_of_other_pairs_Å": {"Mn–V": 3.69, "Mn–Mn": 3.7, "Na–Na": 3.7}, "lowest_mixture_of_other_formulas": [{"formula": "Na4Mn3VSe8", "space_group": "R-3m", "share_of_atoms": 0.623, "formation_energy_eV_per_atom": -1.05, "structure_is_from": "Alexandria"}, {"formula": "MnSe2", "space_group": "P-3m1", "share_of_atoms": 0.195, "formation_energy_eV_per_atom": -0.675, "structure_is_by_analogy": true}, {"formula": "NaV2Se4", "space_group": "C2/m", "share_of_atoms": 0.182, "formation_energy_eV_per_atom": -1.039, "structure_is_from": "Alexandria"}], "energy_above_that_mixture_meV_per_atom": -1}, "structure": {"cell": {"a": 6.461, "b": 11.085, "c": 7.245, "beta": 107.67}, "sites": [["Na", "4g", 0, 0.167, 0], ["Mn", "4h", 0, 0.333, 0.5], ["V", "2c", 0, 0, 0.5], ["Se", "4i", 0.2696, 0, 0.2987], ["Se", "8j", 0.2346, 0.1683, 0.7]], "relaxed_in": "r²SCAN", "before_relaxation": {"source": "a calculated one from the Alexandria database", "space_group": "C2/m", "cell": {"a": 6.464, "b": 11.092, "c": 7.353, "beta": 107.46}, "sites": [["Na", "4g", 0, 0.1673, 0], ["Mn", "4h", 0, 0.3323, 0.5], ["V", "2c", 0, 0, 0.5], ["Se", "4i", 0.269, 0, 0.3025], ["Se", "8j", 0.2334, 0.1676, 0.6981]]}}, "repeats": [{"of": "relaxation and ground state", "report": ["VASP relaxed Na₂Mn₂VSe₆ again in r²SCAN, from our DFT code's structure but with its own starting spins, with VASP's own PAW files and energies of the elements. Our DFT code's values are in brackets.", "It has space group C2/m, with a = 6.458 Å (6.461 Å), b = 11.084 Å (11.085 Å), c = 7.229 Å (7.245 Å), β = 107.63° (107.67°), and no atom shifted by more than 0.005 Å within the cell.", "Formation energy: −0.981 eV per atom (−0.976).", "Volume: 22.42 Å³ per atom (22.47).", "Gap: 0.00 eV (0.00).", "Net moment: 9.00 μB per formula unit (9.00).", "Largest site moment: 3.66 μB (3.65).", "Magnetism: undecided, since the lowest states are too close to rank with confidence. One has opposed spins and no net moment, and the results here are for another, which is ferromagnetic, with a net moment of 9.00 μB per formula unit (μ₀M = 0.425 T). The moments within atomic spheres, whose radii are about 0.4 of each atom's shortest bond and so grow with it, are Mn 3.66, V 1.95, Se1 −0.10, Se2 −0.13 μB.", "This is the lowest state found from 15 collinear starts. On the structure relaxed from parallel spins, rougher runs with fewer k-points give the states these energies in meV per Mn or V atom, by the share of pairs that are opposed: parallel, 0; none of Mn–V at 3.69 Å, none of Mn–Mn at 3.70 Å, none at 3.72 Å, all at 7.21 Å and all at 7.23 Å, +2.2; none of Mn–V at 3.69 Å, all of Mn–Mn at 3.70 Å, half at 3.72 Å, half at 7.21 Å and none at 7.23 Å, +44; all of Mn–V at 3.69 Å, none of Mn–Mn at 3.70 Å, all at 3.72 Å, all at 7.21 Å and none at 7.23 Å, +68; Mn opposed to V (all of Mn–V at 3.69 Å, none of Mn–Mn at 3.70 Å, none at 3.72 Å, none at 7.21 Å and none at 7.23 Å), +112. With the full k-points, and relaxed only where that promised a gain, the best other state lies 3.2 meV per Mn or V atom higher. The list leaves out further states, from +44 up."], "run_times": {"this_calculation": ["The learned potential PET-OMat, finite-difference Hessian to precondition DFT's relaxation, 2 runs: 11 s (11 atoms) and 11 s (22 atoms) on 4 vCPUs (AMD EPYC)."]}}], "notes_on_the_results": {"notes": ["The states at the Fermi level are averaged over about 0.1 eV. Its bands overlap so little that this average may be what gives it most of them, so they and the Sommerfeld coefficient are only rough.", "Through its 6 Se, Na shares edges with 3 Na, 4 Mn and 2 V, and corners with 4 Mn and 2 V. Through its 6 Se, Mn shares edges with 4 Na, 3 Mn and 3 V, and corners with 4 Na. Through its 6 Se, V shares edges with 4 Na and 6 Mn, and corners with 4 Na.", "The formation energy is relative to bcc Na, antiferromagnetic δ-Mn (lower in r²SCAN than its usual form), bcc V and trigonal Se.", "The MnSe₂ in the mixture lies 46 meV per atom below a measured form, which is in space group Pa-3 (COD 1010097).", "The relaxed crystal is itself among the listed phases, one from Alexandria.", "The magnetic order is undecided, since the lowest states are too close to rank with confidence.", "It has no gap, as the valence and conduction bands overlap, by at least 0.16 eV.", "Its bands, in r²SCAN, touch or overlap only slightly, and that functional can close a real gap."]}, "run_times": {"relaxation_and_ground_state": ["The learned potential PET-OMat, first guess at the structure, which DFT may not use (11 atoms): 8 s on 4 vCPUs (AMD EPYC).", "Our DFT code, r²SCAN single point (11 atoms, 42 k-points, spin-polarised): 19 s on 4 vCPUs (Intel Xeon).", "Our DFT code, r²SCAN single point, 22 runs (spin-polarised): from 14 s (11 atoms, 192 k-points, light settings) to 94 s (22 atoms, 192 k-points) on 16 vCPUs, summing to 14 min.", "Our DFT code, r²SCAN relaxation, 2 runs (spin-polarised): 45 s (11 atoms, 180 k-points, 5 steps) and 2.2 min (22 atoms, 90 k-points, 7 steps) on 16 vCPUs (Intel Xeon).", "Our DFT code, r²SCAN single point with band energies, 4 runs (11 atoms, 384 k-points, spin-polarised): from 29 s (bands at 5 k-points) to 54 s (bands at 272 k-points) on 16 vCPUs (Intel Xeon), summing to 2.4 min.", "Together these used 5.1 vCPU-hours."]}}